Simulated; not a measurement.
{"formula": "La5Ir2Ge", "space_group": "I4/mcm", "property": "plasma frequency and Fermi velocity", "method": {"name": "r²SCAN", "program": "The DFT code and BoltzTraP2 26.3.1", "known_error": "In our tests on 28 metals, its plasma frequencies missed the measured ones by 13% in the median and were mostly too high, most of all in the magnets Fe and FeSn, at 1.7 and 2.6 times the measured."}, "notes": ["BoltzTraP2 interpolated the bands from 851 irreducible k-points. The sums over the Fermi surface are at 300 K, without spin–orbit coupling. The plasma frequency is Drude's, unscreened. All electrons are taken to have one mean free path λ, which isn't calculated. Correlations that make electrons heavier are left out."], "structure": {"cell": {"a": 8.053, "c": 13.623}, "sites": [["La", "4c", 0, 0, 0], ["La", "16l", 0.1634, 0.6634, 0.1382], ["Ir", "8h", 0.3624, 0.8624, 0], ["Ge", "4a", 0, 0, 0.25]], "relaxed_in": "r²SCAN", "starting_structure": "a calculated one from the Alexandria database"}, "values": {"plasma_frequency_eV": 2.42, "rms_fermi_velocity_1e5_m_per_s": 2.7, "resistivity_times_mean_free_path_1e-16_ohm_m2": 24.5, "lowest_plasma_frequency_eV": 1.84, "highest_plasma_frequency_eV": 2.66, "resistivity_times_mean_free_path_along_best_axis_1e-16_ohm_m2": 20.8, "resistivity_times_mean_free_path_along_worst_axis_1e-16_ohm_m2": 38.2}, "ground_state": {"method": "r²SCAN", "program": "dft", "energy_above_hull_meV_per_atom": 27, "magnetic_order": "none"}, "notes_on_the_results": {"notes": ["The plasma frequency is 2.66 eV in the ab plane and 1.84 along c, with a root mean square of 2.42. On their own k-mesh, these sums have 0.85 states per eV and atom at the Fermi level.", "The resistivity times λ is 20.8 × 10⁻¹⁶ Ω m² in the ab plane and 38.2 along c, with a harmonic mean of 24.5."]}, "run_times": {"this_property": ["r²SCAN single point with band energies, 9 runs (16 atoms, 5×5×5 k-mesh): from 14 s (bands at 27 k-points) to 97 s (bands at 851 k-points) on 16 vCPUs (AMD EPYC), summing to 6.9 min.", "BoltzTraP2, band interpolation and Boltzmann transport, 5 runs (16 atoms): from 3 s (9 bands, 27 irreducible k-points) to 7 s (10 bands, 851 irreducible k-points) on 4 vCPUs (AMD EPYC), summing to 21 s.", "Together these used 1.9 vCPU-hours."]}}